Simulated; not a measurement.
{"formula": "WMoTe4", "space_group": "P-6m2", "property": "lattice thermal conductivity", "of": {"temperature_K": 600}, "method": {"name": "the phonons' Boltzmann equation with three-phonon, four-phonon and isotope scattering, and wave-like tunnelling between branches, on forces from r²SCAN+rVV10", "program": "The DFT code, phono3py 4.13 and FourPhonon 1.3, with our own scripts for the force constants", "known_error": "In our test of r²SCAN+rVV10 near 300 K on 14 crystals of layers or chains, and none of molecules, it was typically a factor of 1.4 from the measured value, and mostly too high."}, "notes": ["W and Mo are ordered here on sites with like surroundings, over which a real sample may mix them at random. The conductivity is the ordered model's. Scattering by disorder is left out, so the disordered alloy's may be several times lower, above all where it mixes unlike masses.", "The conductivity is a mean over directions, for the perfect lattice as it is at 0 K, whether or not that survives to this temperature.", "The force constants were fitted to the forces in 124 randomly displaced supercells, with Born charges found by perturbation theory with r²SCAN.", "Across weak bonds the value is the least sure: in three layered crystals, other random supercells moved it by 11 to 24%, and the ratio of the best direction to the worst by up to 37%.", "The strongest bonds set the cubic forces' share, which says little of a loosely held atom.", "The carriers' medians are weighted by the heat that each mode carries, and that of the free path needn't be the product of the other two. These medians follow whichever modes still carry the heat, so more scattering can raise them.", "The carriers' speed along a direction is only its part that way, and the figures that name no direction are of the mean.", "Branches are counted from the lowest at each wavevector.", "The phonons' mesh has 2,205 wavevectors, and a listed mode's share of the heat is that of all its equivalent wavevectors together. The modes nearest Γ also stand for the longer waves that the mesh misses, so their shares, and those of the lowest frequencies, depend on the mesh.", "The grains' walls are taken to scatter every phonon. The values by axis within one grain include tunnelling.", "An element's sites are numbered in the order in which the structure lists them.", "Wavevectors q are in the reciprocal axes of the conventional cell.", "The values leave out spin–orbit coupling.", "The remaining notes are on the crystal's structure and ground state.", "Without spin–orbit coupling, a narrow gap in r²SCAN+rVV10 of a compound of Sb, Te, Hg or Tl can be too wide as well as too narrow.", "With spin–orbit coupling a gap in r²SCAN+rVV10 is usually too narrow, so it needn't be nearer the real one than the gap without."], "caution": "The crystal's structure or ground state is in some doubt; see the notes after the results.", "structure": {"cell": {"a": 3.54, "c": 14.195}, "sites": [["W", "1a", 0, 0, 0], ["Mo", "1d", "1/3", "2/3", 0.5], ["Te", "2g", 0, 0, 0.3736], ["Te", "2h", "1/3", "2/3", 0.1267]], "relaxed_in": "r²SCAN+rVV10", "starting_structure": "a calculated one from the Alexandria database"}, "values": {"conductivity_W_per_m_K": 8.4, "conductivity_by_axis_W_per_m_K": {"a": 12, "b": 12, "c": 0.83}, "isotopically_pure_conductivity_W_per_m_K": 8.6, "conductivity_in_100_nm_grains_W_per_m_K": 5.3, "conductivity_by_axis_within_one_100_nm_grain_W_per_m_K": {"a": 7.8, "b": 7.8, "c": 0.37}, "frequency_below_which_heat_is_carried_in_100_nm_grains_cm-1": {"50%": 59, "90%": 96}, "percent_of_heat_by_the_lowest_three_branches_in_100_nm_grains": 50, "lattice_thermal_diffusivity_mm2_per_s": 5.3, "isochoric_heat_capacity_MJ_per_m3_K": 1.59, "heat_carriers": {"median_free_path_nm": 53, "median_speed_km_per_s": 2.1, "median_lifetime_ps": 21, "percent_of_heat_capacity_that_carries_half_the_heat": 3.4}, "heat_carriers_along_the_best_direction": {"median_speed_km_per_s": 1.8, "median_lifetime_ps": 20, "percent_of_heat_capacity_that_carries_half_the_heat": 2.3}, "heat_carriers_along_the_worst_direction": {"median_speed_km_per_s": 1.2, "median_lifetime_ps": 65, "percent_of_heat_capacity_that_carries_half_the_heat": 0.12}, "frequency_below_which_heat_is_carried_cm-1": {"50%": 50, "90%": 90}, "percent_of_heat_by_frequency_cm-1": {"0 to 20": 10, "20 to 40": 25, "40 to 60": 28, "60 to 80": 21, "80 to 100": 11, "100 to 120": 2, "over 120": 4}, "percent_of_heat_by_branch": {"1": 15, "2": 17, "3": 20, "4": 14, "5": 17, "6": 14, "7 to 18": 4}, "modes_that_carry_the_most_heat": [{"branch": 3, "at": "q = (1/21, 0, 1/5)", "equivalent_wavevectors": 12, "frequency_cm-1": 21, "speed_km_per_s": 3.4, "lifetime_ps": 82, "percent_of_heat": 2.7}, {"branch": 3, "at": "q = (1/21, 0, 0)", "equivalent_wavevectors": 6, "frequency_cm-1": 20, "speed_km_per_s": 3.7, "lifetime_ps": 110, "percent_of_heat": 2.4}, {"branch": 2, "at": "q = (1/21, 0, 1/5)", "equivalent_wavevectors": 12, "frequency_cm-1": 14, "speed_km_per_s": 2.2, "lifetime_ps": 96, "percent_of_heat": 1.4}, {"branch": 5, "at": "q = (2/21, 1/21, 1/5)", "equivalent_wavevectors": 24, "frequency_cm-1": 50, "speed_km_per_s": 3.1, "lifetime_ps": 29, "percent_of_heat": 1.3}, {"branch": 2, "at": "q = (1/21, 0, 0)", "equivalent_wavevectors": 6, "frequency_cm-1": 13, "speed_km_per_s": 2.4, "lifetime_ps": 130, "percent_of_heat": 1.2}, {"branch": 5, "at": "q = (1/21, 1/21, 1/5)", "equivalent_wavevectors": 12, "frequency_cm-1": 34, "speed_km_per_s": 3.2, "lifetime_ps": 45, "percent_of_heat": 1.1}, {"branch": 5, "at": "q = (2/21, 1/21, 2/5)", "equivalent_wavevectors": 24, "frequency_cm-1": 50, "speed_km_per_s": 3.0, "lifetime_ps": 26, "percent_of_heat": 1.1}, {"branch": 6, "at": "q = (2/21, 1/21, 2/5)", "equivalent_wavevectors": 24, "frequency_cm-1": 56, "speed_km_per_s": 3.2, "lifetime_ps": 21, "percent_of_heat": 1.1}], "heat_capacity_weighted_anharmonic_linewidth_percent_of_frequency": 0.82, "cubic_forces_at_classical_thermal_displacements_percent_of_harmonic": 19, "four_phonon_percent_of_heat_carrying_phonons_scattering": 7, "tunnelling_percent_of_conductivity": 0}, "ground_state": {"method": "r²SCAN+rVV10", "program": "dft", "energy_above_hull_meV_per_atom": 15, "magnetic_order": "none"}, "notes_on_the_results": {"notes": ["The conductivity would be 10% higher without four-phonon scattering, and 12% lower in the relaxation-time approximation.", "Our own correction for the longest sound waves, which phono3py's mesh samples poorly, gives 5% of the conductivity.", "By the fitted force constants, the lowest optical mode at Γ is 23 cm⁻¹, moving the atoms mostly perpendicular to c, with 66% of its kinetic energy on Te (40% on Te1 and 26% on Te2), 19% on W and 15% on Mo; and the lowest mode of the waves that double the cell, at A, is 15 cm⁻¹, moving the atoms mostly perpendicular to c, with 58% of its kinetic energy on Te (58% on Te2) and 42% on W. Under 40 cm⁻¹ the fit can be off by tens of cm⁻¹, and can hide a weak instability. A mode can be low because its atoms are heavy, so these shares needn't show which atom is held most loosely.", "A separate calculation of its harmonic spectrum, by frozen waves, found no imaginary mode at its own wavevectors.", "The remaining notes are on the crystal's structure and ground state.", "Another structure of this formula, one from Alexandria in space group Cm, lies 7 meV per atom below the crystal."]}, "run_times": {"this_property": ["Drawing of randomly displaced supercells: 1 s on 4 vCPUs (AMD EPYC).", "r²SCAN+rVV10 single point, 98 runs: from 4 s (24 atoms, 15 k-points) to 25 s (30 atoms, 20 k-points) on 16 vCPUs, summing to 17 min.", "r²SCAN+rVV10 single point, 30 runs (18 atoms): from 14 s (18 k-points) to 34 s (20 k-points) on 4 vCPUs (Intel Xeon), summing to 11 min.", "r²SCAN DFPT permittivity and Born charges with their ground state (6 atoms, 243 k-points, further k-points of its own for the field's response): 12 s on 16 vCPUs (AMD EPYC).", "phono3py and FourPhonon, phonon Boltzmann transport with three-phonon scattering and randomly sampled four-phonon processes, after a fit of force constants to given forces (6 atoms, 2,205 three-phonon q-points): 3.1 min on 16 vCPUs (AMD EPYC).", "Together these used 6.2 vCPU-hours."]}}